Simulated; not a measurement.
{"material": "amorphous Ge₁₆Ag₁₃Te₇₁", "family": "selector and phase-change alloys", "design": {"base": "Te", "second": "Ge", "second_percent": 16, "third": "Ag", "third_percent": 13, "fourth": null, "fourth_percent": 0}, "nominal_atomic_percent": {"Ag": 13.0, "Ge": 16.0, "Te": 71.0}, "method": "One cell of this glass, which learned potentials quenched from the melt and DFT then relaxed. One cell's values scatter about the glass's. The melts were cooled under a load, which was chosen to bring six trial glasses near their measured densities. So fast a quench leaves more disorder than a real glass has, and the composition may really crystallise or unmix. VASP then calculated the cells in r²SCAN+rVV10 at one k-point, without spin. A cell counts as relaxed if no force is over 0.15 eV/Å. A learned potential proposes how the ions follow a strain or a field, and directions in which it slides are pinned. That can leave one cell's modulus a fifth too high. The moduli are Voigt's averages, an upper bound. Neighbours are counted within 0.4 Å of the sum of their covalent radii but not across four-membered rings, and their means are over the atoms. The mean bond length averages each kind of bond's median. The formation energy is from the elements' crystals and molecules, whose runs had their own cutoff and k-meshes, with no correction. The electrons' responses are plain r²SCAN's. The spectrum is of independent electrons on a finer mesh, with the empty bands raised by HSE06's shift. Tauc's line is fitted where α is 100,000 to 400,000 per cm. The index is at 1550 nm, from that spectrum alone. The index leaves out the defects' absorption, below the Tauc gap or under 0.25 eV in r²SCAN. A nearly gapless cell's index can be a fifth from the others'.", "check_against_measurements": {"summary": "Against measurements on chalcogenide films and glasses, this method's mean error, and its root-mean-square error in a change, were: density 3% low and 4% (32 cases, and 1 with no value); Young's modulus 14% low and 20% (32 cases); index 7% high and 11% (18 cases); dielectric constant κ 4% high and 24% (8 cases, and 2 with no value); Tauc gap 22% low and 29% (27 cases). Over amorphous materials of all sorts, they were 1% high and 2% for 50 bond lengths, and 1% high and 13% for 53 coordination numbers. Between like materials the Tauc gap did no better than predicting no change. There were too few cases to judge dielectric constant κ. No formation energy or thermal conductivity was compared.", "properties": {"density": {"bar": "met", "least_change_taken_as_resolved": "10%"}, "Young's modulus": {"bar": "missed, with an error in a change of 20%, against a bar of 13% and 44% for predicting no change", "least_change_taken_as_resolved": "22%"}, "refractive index": {"bar": "missed, with an error in a change of 11%, against a bar of 3.5% and 22% for predicting no change", "least_change_taken_as_resolved": "13%"}, "mean bond length": {"bar": "missed, with an error in a change of 2.7% among films, against a bar of 2% and 22% for predicting no change", "least_change_taken_as_resolved": "4%"}, "mean coordination number": {"bar": "missed, with an error in a change of 13% (15% among films), against a bar of 10% and 69% for predicting no change", "least_change_taken_as_resolved": "17%"}}, "failed": {"Tauc gap, between like materials": "an error in a change of 29%, against a bar of 9% and 24% for predicting no change"}}, "atoms_in_the_cell": {"Ag": 12, "Ge": 16, "Te": 69}, "density_g_per_cm3": 6.111, "youngs_modulus_gpa": 27.264, "mean_coordination": 3.258, "mean_bond_length_angstrom": 2.812, "formation_energy_ev_per_atom": 0.062, "bulk_modulus_gpa": 25.162, "shear_modulus_gpa": 10.332, "failures": [], "structure_from_the_learned_potential": {"cubic_cell_side_angstrom": 14.383, "positions_angstrom": {"Ag": [[6.061, 13.078, 4.99], [8.842, 5.289, 1.53], [7.394, 0.005, 2.764], [6.684, 8.589, 5.02], [12.456, 4.606, 1.957], [5.01, 2.368, 0.429], [7.194, 1.02, 10.447], [7.598, 12.783, 0.154], [11.817, 5.168, 7.717], [13.577, 9.62, 9.837], [3.625, 13.212, 8.767], [4.426, 9.831, 9.818]], "Ge": [[10.482, 13.556, 6.068], [8.957, 7.219, 13.327], [8.998, 10.168, 11.44], [12.223, 10.519, 13.779], [2.181, 4.614, 12.494], [3.112, 8.037, 2.346], [6.066, 12.245, 12.416], [13.576, 2.528, 3.011], [12.858, 4.941, 11.937], [3.326, 14.215, 11.129], [11.535, 0.943, 12.54], [12.806, 9.112, 5.442], [7.054, 4.242, 10.193], [14.278, 13.043, 4.203], [5.412, 6.989, 13.211], [1.325, 11.132, 12.237]], "Te": [[10.055, 6.818, 4.035], [0.757, 0.725, 11.158], [5.186, 6.852, 3.393], [3.976, 9.395, 0.352], [10.397, 2.918, 0.988], [6.852, 0.812, 6.509], [3.934, 4.061, 6.631], [7.376, 4.999, 12.763], [4.114, 7.066, 10.218], [8.97, 14.341, 12.466], [12.217, 11.747, 8.492], [8.439, 10.31, 3.67], [3.3, 13.304, 2.372], [13.56, 12.578, 12.778], [11.123, 13.469, 1.823], [1.455, 6.2, 1.411], [0.116, 3.418, 13.529], [6.444, 9.657, 11.853], [6.35, 5.325, 6.726], [3.418, 12.523, 13.175], [0.616, 11.257, 2.142], [13.798, 0.333, 1.526], [0.02, 11.193, 6.372], [3.909, 5.01, 0.019], [9.387, 1.704, 8.786], [2.55, 0.121, 4.863], [10.577, 3.484, 12.541], [8.473, 11.647, 6.161], [8.802, 7.33, 6.434], [11.709, 12.04, 4.179], [12.861, 1.504, 5.465], [1.17, 8.933, 13.668], [1.937, 9.391, 4.246], [13.789, 6.7, 3.295], [9.595, 10.55, 13.976], [1.762, 10.75, 9.744], [3.768, 12.124, 6.215], [6.974, 7.456, 1.178], [4.992, 9.542, 7.027], [6.717, 6.742, 9.198], [8.941, 3.003, 5.727], [9.692, 4.423, 9.507], [12.98, 7.704, 7.806], [10.731, 9.519, 7.326], [1.299, 6.837, 11.341], [12.912, 8.53, 12.257], [11.339, 4.503, 5.07], [11.166, 6.651, 0.44], [9.904, 7.809, 10.822], [0.892, 1.805, 6.94], [2.939, 7.737, 6.368], [9.848, 0.871, 3.897], [0.837, 13.877, 8.627], [6.358, 11.824, 2.496], [9.648, 12.167, 9.91], [13.408, 3.65, 9.497], [7.823, 1.376, 0.267], [7.265, 4.189, 3.65], [5.519, 2.121, 3.134], [2.338, 1.138, 1.009], [4.959, 1.726, 12.085], [11.804, 0.804, 9.87], [1.247, 5.299, 8.932], [4.625, 1.651, 7.892], [0.737, 5.16, 5.231], [3.381, 3.511, 10.427], [6.171, 12.826, 9.798], [12.69, 9.59, 1.808], [1.75, 3.134, 3.396]]}}, "structure_relaxed_by_dft": {"cubic_cell_side_angstrom": 14.518, "positions_angstrom": {"Ag": [[5.801, 13.171, 4.586], [8.907, 5.248, 1.586], [7.396, 14.394, 2.581], [6.899, 8.775, 5.093], [12.691, 4.831, 2.158], [4.87, 2.399, 0.502], [7.046, 1.137, 10.425], [7.718, 12.957, 14.514], [11.943, 5.175, 7.783], [13.611, 9.746, 9.909], [3.681, 13.307, 8.786], [4.289, 9.89, 9.793]], "Ge": [[10.685, 13.799, 5.998], [9.131, 7.402, 13.449], [9.074, 10.28, 11.456], [12.288, 10.687, 13.895], [2.239, 4.592, 12.57], [3.235, 8.147, 2.294], [6.095, 12.311, 12.488], [13.852, 2.743, 3.274], [13.12, 4.996, 12.055], [3.301, 14.285, 11.241], [11.563, 0.856, 12.742], [12.837, 9.149, 5.538], [7.153, 4.369, 10.42], [0.052, 13.071, 4.103], [5.634, 7.149, 13.471], [1.305, 11.253, 12.366]], "Te": [[9.891, 6.751, 4.233], [0.692, 0.596, 11.248], [5.303, 7.028, 3.493], [4.032, 9.355, 0.154], [10.764, 3.165, 1.139], [6.926, 0.405, 6.41], [4.147, 3.74, 6.762], [7.703, 5.107, 12.992], [4.175, 7.178, 10.516], [8.849, 0.236, 12.571], [12.328, 11.948, 8.569], [8.646, 10.425, 3.637], [3.327, 13.498, 2.353], [13.673, 12.768, 12.931], [11.067, 13.411, 1.77], [1.567, 6.24, 1.474], [0.161, 3.429, 13.66], [6.492, 9.751, 11.757], [6.463, 5.322, 6.908], [3.462, 12.557, 13.308], [0.628, 11.312, 2.088], [13.986, 0.531, 1.713], [14.472, 11.231, 6.321], [4.013, 5.064, 14.453], [9.466, 1.814, 8.96], [2.401, 0.173, 4.832], [10.83, 3.481, 12.85], [8.722, 11.768, 6.146], [8.817, 7.443, 6.678], [11.98, 12.263, 4.16], [12.995, 1.624, 5.651], [1.081, 8.984, 13.725], [2.049, 9.523, 4.183], [13.998, 7.0, 3.253], [9.633, 10.727, 14.016], [1.674, 10.859, 9.835], [3.888, 12.13, 6.238], [7.192, 7.493, 1.365], [5.094, 9.691, 7.06], [6.717, 6.854, 9.338], [8.745, 2.692, 5.749], [9.77, 4.512, 9.627], [13.047, 7.783, 7.914], [10.84, 9.689, 7.434], [1.265, 6.824, 11.437], [13.008, 8.672, 12.356], [11.259, 4.475, 5.174], [11.162, 6.907, 0.709], [10.004, 7.892, 10.906], [0.91, 1.73, 7.051], [3.115, 7.753, 6.21], [9.833, 0.76, 3.788], [0.887, 13.845, 8.72], [6.565, 11.74, 2.312], [9.747, 12.292, 9.931], [13.608, 3.734, 9.568], [7.712, 1.495, 0.269], [7.219, 3.982, 3.592], [5.413, 1.893, 3.165], [2.145, 1.012, 0.824], [4.829, 1.731, 12.272], [11.883, 0.902, 10.047], [1.357, 5.381, 8.965], [5.05, 1.495, 8.161], [0.652, 5.5, 5.433], [3.404, 3.492, 10.451], [6.221, 12.929, 9.893], [12.735, 9.592, 1.755], [1.83, 3.476, 3.964]]}}, "run_times": ["melt and quench on the learned potential PET-MAD-S 1.6 (with VASP's single points, to correct its pressure), 6 runs (97 to 103 atoms): 4,667 to 5,150 s each on 4 vCPUs (AMD EPYC).", "r²SCAN+rVV10 relaxation in VASP, 6 runs (97 to 103 atoms): 595 to 1,476 s each on 16 vCPUs (AMD EPYC, Intel Xeon).", "r²SCAN response to a field in VASP, with no result, 3 runs: 94 to 268 s each on 16 vCPUs (Intel Xeon).", "r²SCAN+rVV10 elastic constants in VASP, 6 runs (97 to 103 atoms): 721 to 2,863 s each on 16 vCPUs (AMD EPYC, Intel Xeon).", "HSE06 levels in VASP, 4 runs (97 to 103 atoms): 231 to 299 s each on 16 vCPUs (AMD EPYC, Intel Xeon).", "r²SCAN optical spectrum in VASP, 4 runs (97 to 103 atoms): 450 to 691 s each on 16 vCPUs (AMD EPYC, Intel Xeon).", "r²SCAN response to a field in VASP (97 atoms): 4,845 s on 16 vCPUs (AMD EPYC).", "r²SCAN+rVV10 force constants in VASP (97 atoms): 442 s on 16 vCPUs (Intel Xeon)."]}